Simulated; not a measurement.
{"formula": "KMgF3", "space_group": "Pm-3m", "property": "the elastic constants, and the bulk, shear and Young's moduli", "method": {"name": "small strains, starting from the crystal as relaxed in LAK", "program": "VASP 6.6.1", "run_in": "LAK", "as_run": ["VASP strained the relaxed crystal, in LAK."], "in_general": "The cell is strained slightly along each independent direction, its atoms are relaxed, and the elastic constants are read from the stresses, in the ground state's own method and magnetic order. The moduli are Hill's means for a dense polycrystal at 0 K. They say how a perfect crystal gives at first, and nothing of when it yields or breaks. Our DFT code, VASP or ABINIT gives the forces and stresses, and our own scripts fit the constants to them. Outside our DFT code they also relax the atoms, and they correct VASP's stress for its cutoff."}, "notes": ["VASP strained the relaxed crystal, in LAK."], "values": {"bulk_modulus_in_GPa": 86, "shear_modulus_in_GPa": 56, "Young's_modulus_in_GPa": 137}, "structure": {"cell": {"a": 3.964}, "sites": [["K", "1a", 0, 0, 0], ["Mg", "1b", 0.5, 0.5, 0.5], ["F", "3c", 0, 0.5, 0.5]], "relaxed_in": "LAK", "starting_structure": "a measured one from the Crystallography Open Database"}, "notes_on_the_results": {"notes": ["Elastic constants in GPa (atoms relaxed under strains of about 1%): C₁₁ = 166, C₁₂ = 45.7, C₄₄ = 52.8.", "A polycrystal, by Hill's mean: bulk modulus 85.9 GPa, shear modulus 55.7 GPa, Young's modulus 137 GPa, Poisson's ratio 0.23."]}, "run_times": {"this_calculation": ["The learned potential PET-OMat, finite-difference Hessian to precondition DFT's relaxation, 2 runs (5 atoms): 1 s each on 4 vCPUs (Intel Xeon).", "VASP, LAK relaxation in a fixed cell for the elastic constants, 2 runs (5 atoms, 250 k-points, 1 step): 44 to 45 s each on 4 vCPUs (AMD EPYC).", "Together these used 6.1 vCPU-minutes."]}}